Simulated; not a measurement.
{"formula": "Ra2LaPaO6", "space_group": "Fm-3m", "property": "spin–orbit splittings at the band edges", "method": {"name": "r²SCAN with spin–orbit coupling", "program": "dft", "known_error": "In our tests on 11 semiconductors with no atom heavier than tellurium, r²SCAN's split-off energies were typically 5% under the measured ones (in Carrier and Wei, arXiv:cond-mat/0403409), while its gaps are usually too narrow, and its spin splittings have had only one test against measurement (Sakano et al., arXiv:1205.3005)."}, "notes": ["The bands, and so the gap, were made self-consistent with spin–orbit coupling, with no atom moved.", "The crystal has an inversion, which with time reversal keeps every level twofold, so no band's spins are split.", "The remaining notes are on the crystal's structure and ground state.", "Nearly all the compounds of Ra from which the hull is built are copies of like elements' compounds, so a missing competing phase is likelier than usual.", "Few compounds of Pa have been made, so a missing competing phase is likelier than usual.", "Where empty 5f levels set the gap, that in r²SCAN can be far narrower than a hybrid functional's, and we haven't tested it against measurement.", "With spin–orbit coupling a gap in r²SCAN is usually too narrow, so it needn't be nearer the real one than the gap without."], "caution": "Some of these results are doubtful; see the notes after them.", "structure": {"cell": {"a": 9.101}, "sites": [["Ra", "8c", 0.25, 0.25, 0.25], ["La", "4a", 0, 0, 0], ["Pa", "4b", 0.5, 0.5, 0.5], ["O", "24e", 0.261, 0, 0]], "relaxed_in": "r²SCAN", "starting_structure": "a guess, made by putting other elements into another crystal's structure, with its cell estimated from like compounds, by learned potentials and a fit to DFT's volumes"}, "values": {"r²SCAN_gap_without_the_coupling_eV": 3.79, "r²SCAN_gap_with_the_coupling_eV": 3.38, "valence_top_at": "Γ", "conduction_bottom_at": "L", "valence_spin_splitting_meV": 0, "valence_spin_splitting_coefficient_α_eV_Å": 0, "conduction_spin_splitting_meV": 0, "conduction_spin_splitting_coefficient_α_eV_Å": 0}, "ground_state": {"method": "r²SCAN", "program": "dft", "energy_above_hull_meV_per_atom": 0, "magnetic_order": "none"}, "notes_on_the_results": {"notes": ["Without the coupling, the valence edge at Γ is a threefold level. With it, the second pair of levels there lies under 1 meV lower than the first, and the third 961 meV lower. The closest fit to one threefold level has a split-off energy of 961 meV. That doesn't count as a value, since without the coupling another level lies 588 meV lower, and the coupling here may be strong enough to mingle the two.", "Without the coupling, the conduction edge at L has three levels within 503 meV. With it, the second pair of levels there lies 568 meV higher than the first, and the third 746 meV higher. The closest fit to one threefold level has a split-off energy of 448 meV. That doesn't count as a value, since they may be unrelated f levels of La or Pa."]}, "run_times": {"this_property": ["r²SCAN+SOC single point with band energies (10 atoms, 4×4×4 k-mesh, with a search for the band edges over many further k-points): 47 s on 16 vCPUs (Intel Xeon)."]}}